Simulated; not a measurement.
{"formula": "CaAu2GeS4", "space_group": "I222", "property": "Raman spectrum", "method": {"name": "harmonic modes at Γ, from force constants by displacements in r²SCAN+rVV10, and Born charges and Raman tensors by perturbation theory in r²SCAN, with Placzek's formula for a powder's areas at 532 nm and 300 K, off resonance", "program": "The DFT code, with our own scripts for the modes, their symmetries and their areas", "known_error": "In our tests on 40 insulators, half of 110 measured Raman lines were met within 1.4%, and nine in ten within 7%; the line of largest area was the one that is measured strongest in 8 of 10 crystals (whose spectra we took from memory), and no efficiency was set against a measured one."}, "notes": ["Strongest means of largest area. Widths aren't calculated, and a narrow line may stand taller.", "Only a few kinds of bond are examined in naming a mode's motion, so it may also stretch others.", "Stability away from Γ wasn't calculated.", "The values leave out spin–orbit coupling.", "The remaining notes are on the crystal's structure and ground state.", "The gap in r²SCAN+rVV10 is typically 20 to 30% too narrow, by our tests."], "caution": "Some of these results are doubtful; see the notes after them.", "values": {"lines_allowed_by_symmetry": 21, "strongest_line_cm-1": 319, "strongest_line_percent_of_area": 42, "strongest_line_efficiency_1e-9_per_cm_per_sr": 2500, "total_efficiency_1e-9_per_cm_per_sr": 6000, "lines": [{"frequency_cm-1": 34, "symmetry": "B1", "area_percent_of_strongest": null, "kinetic_energy_and_motion": "Ca 66%, S 25%"}, {"frequency_cm-1": 46, "symmetry": "B3", "area_percent_of_strongest": null, "kinetic_energy_and_motion": "Au 55%, Ca 26%, S 18%"}, {"frequency_cm-1": 65, "symmetry": "B3", "area_percent_of_strongest": 24, "kinetic_energy_and_motion": "Au 47%, Ca 41%"}, {"frequency_cm-1": 73, "symmetry": "A", "area_percent_of_strongest": 9, "kinetic_energy_and_motion": "Au 100%"}, {"frequency_cm-1": 76, "symmetry": "B1", "area_percent_of_strongest": 3, "kinetic_energy_and_motion": "Au 74%"}, {"frequency_cm-1": 88, "symmetry": "B2", "area_percent_of_strongest": "<1", "kinetic_energy_and_motion": "Au 38%, S 27%, Ge 22%"}, {"frequency_cm-1": 90, "symmetry": "B1", "area_percent_of_strongest": 5, "kinetic_energy_and_motion": "Au 37%, Ge 37%, S 23%"}, {"frequency_cm-1": 152, "symmetry": "B3", "area_percent_of_strongest": 3, "kinetic_energy_and_motion": "Ge 58%, S 23%, Au 18%"}, {"frequency_cm-1": 185, "symmetry": "B2", "area_percent_of_strongest": "<1", "kinetic_energy_and_motion": "S 40%, Ge 31%, Ca 29%"}, {"frequency_cm-1": 211, "symmetry": "B3", "area_percent_of_strongest": "<1", "kinetic_energy_and_motion": "S 72%, Ca 26%"}, {"frequency_cm-1": 215, "symmetry": "B1", "area_percent_of_strongest": "<1", "kinetic_energy_and_motion": "S 74%, Ca 25%"}, {"frequency_cm-1": 224, "symmetry": "A", "area_percent_of_strongest": 15, "kinetic_energy_and_motion": "S 100%"}, {"frequency_cm-1": 268, "symmetry": "B2", "area_percent_of_strongest": "<1", "kinetic_energy_and_motion": "Ca 50%, S 48%"}, {"frequency_cm-1": 316, "symmetry": "B2", "area_percent_of_strongest": 9, "kinetic_energy_and_motion": "S 96%; stretches Au–S"}, {"frequency_cm-1": 319, "symmetry": "A", "area_percent_of_strongest": 100, "kinetic_energy_and_motion": "S 100%; stretches Au–S"}, {"frequency_cm-1": 326, "symmetry": "B3", "area_percent_of_strongest": 3, "kinetic_energy_and_motion": "S 80%, Au 17%; stretches Au–S"}, {"frequency_cm-1": 335, "symmetry": "B1", "area_percent_of_strongest": 3, "kinetic_energy_and_motion": "S 78%, Au 16%; stretches Au–S"}, {"frequency_cm-1": 337, "symmetry": "A", "area_percent_of_strongest": 53, "kinetic_energy_and_motion": "S 100%; stretches Ge–S"}, {"frequency_cm-1": 361, "symmetry": "B3", "area_percent_of_strongest": 4, "kinetic_energy_and_motion": "S 74%, Ge 26%; stretches Ge–S"}, {"frequency_cm-1": 370, "symmetry": "B1", "area_percent_of_strongest": 3, "kinetic_energy_and_motion": "S 68%, Ge 31%; stretches Ge–S"}, {"frequency_cm-1": 381, "symmetry": "B2", "area_percent_of_strongest": 2, "kinetic_energy_and_motion": "S 69%, Ge 30%; stretches Ge–S"}], "optical_modes_by_where_symmetry_allows_them": {"Raman": "4A", "Raman and infrared": "6B1 + 5B2 + 6B3"}, "mean_electronic_permittivity": 6.26}, "structure": {"cell": {"a": 6.297, "b": 6.92, "c": 8.454}, "sites": [["Ca", "2a", 0, 0, 0], ["Au", "4h", 0.5, 0.2836, 0], ["Ge", "2d", 0, 0.5, 0], ["S", "8k", 0.1973, 0.3074, 0.1552]], "relaxed_in": "r²SCAN+rVV10", "starting_structure": "a calculated one from the Alexandria database"}, "ground_state": {"method": "r²SCAN+rVV10", "program": "dft", "energy_above_hull_meV_per_atom": 59, "magnetic_order": "none"}, "notes_on_the_results": {"notes": ["Its lines under 50 cm⁻¹ aren't counted among the strongest, in the shares or in the efficiencies. They lie close to the laser's own line, and their areas go nearly as the inverse square of an unsure frequency. As calculated, and in percent of the strongest line above 50 cm⁻¹, those areas are 5 at 34 and 29 at 46 cm⁻¹.", "In the vibration at 319 cm⁻¹, with the largest move of an atom taken as 0.1 Å, the first-order changes of length include +0.04 Å for Ge–S (2.25 Å long) and +0.08 Å for Au–S (2.32 Å long).", "With a least direct gap of only 1.59 eV in r²SCAN+rVV10, the Raman strengths are rough, and in our test a gap of 1.2 eV gave ZnO the wrong strongest line. They grow fast as a gap narrows, so any error in the gap shows in them, and a laser of 2.33 eV that is near the real gap, or above it, gives other strengths, by resonance.", "Polar modes are given at their transverse frequencies, with only the Raman area that is scattered within about 15 cm⁻¹ of those. Their longitudinal and oblique waves scatter at other frequencies, up to 390 cm⁻¹, and are left out of the lines, the total and the shares.", "The remaining notes are on the crystal's structure and ground state.", "In a separate calculation of its elastic constants at 0 K, a strain lowered the structure's energy, so it came out mechanically unstable. These values are for it undistorted."]}, "run_times": {"this_property": ["r²SCAN+rVV10 finite-difference Γ-point phonons with their ground state (8 atoms, 96 k-points): 55 s on 16 vCPUs (Intel Xeon).", "r²SCAN DFPT permittivity and Born charges with their ground state (8 atoms, 96 k-points, further k-points of its own for the field's response): 37 s on 16 vCPUs (Intel Xeon).", "r²SCAN DFPT Raman tensors and χ⁽²⁾ with their ground state (8 atoms, 4×4×4 k-mesh, 7×7×7 k-mesh for the density and further k-points of its own for the field's response): 4.9 min on 16 vCPUs (Intel Xeon).", "Together these used 1.7 vCPU-hours."]}}